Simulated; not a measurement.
{"defect": "a dangling bond on Si, backed by two Si and one O", "passivant": "F", "place": "0.5 Å into the Si from interface 1, the upper (001) face of Si under SiO₂", "stack": "La-doped HfO₂/SiO₂ on Si(001)", "series": ["one dangling bond's passivants (at H106, a dangling bond on Si, backed by two Si and one O) in a stack of La-doped HfO₂/SiO₂ on Si(001), by the passivant", "F on the dangling bonds in a stack of La-doped HfO₂/SiO₂ on Si(001)"], "model": "The clean cell has 287 atoms and is 10.9 × 10.9 Å in the plane. It repeats 16 Å of Si, 6 Å of amorphous SiO₂, 11 Å of amorphous HfO₂ and 6 Å of amorphous SiO₂, with no vacuum. The cell is a periodic stack of 16 Å of Si(001), at its own r²SCAN lattice in the plane, and 11 Å of amorphous HfO₂, of about 9.0 g/cm³, with 6 Å of amorphous SiO₂ between them on each side. Two La atoms (1.7×10¹⁴ cm⁻²) lie at each interface of the SiO₂ with the HfO₂, as a dipole layer. The channel's two faces have 24 Si–O and 4 Si–H bonds, and 2 Si–Si between their own atoms. The film has just enough oxygen to close every shell. The learned potentials NEP89 and PET-MAD melted the film and cooled it over about 160 ps, with restraints that kept the faces' chosen bonds, the layers and a small dipole, and kept it from crystallising. It was chosen from several such quenches for a clean gap and a weak field in the channel, in r²SCAN. r²SCAN made and undid 24 defects in it, to let it settle, and relaxed its atoms and its period. A real interface has many local structures, and this is only one model.", "method": "Plane-wave PAW DFT in our DFT code, with waves that fade out about a cutoff of 510 eV and end at 561, the one k-point (¼, ¼, ¼) and 0.01 eV of Gaussian smearing. The meta-GGA r²SCAN and the screened hybrid HSE06 each relaxed all the atoms, at a fixed lattice. The learned potential PET-MAD, which knows no charge, relaxed 10 starts of the bare defect and 40 with the passivant, and proposed their forms. Rough neutral single points, and then the relaxed states' orbitals, suggested which charges could be stable with the Fermi level between about -1.6 and 2.7 eV on HSE06's scale below. No charge past ±4 was tried, nor past ±2 in a cell that differs from the clean one only by an O atom or an added H. r²SCAN relaxed the likeliest forms, and any that were built by rule, with the charge +1, 0 or −1 when bare and 0 with the passivant. In each charge that the passivated one held, it also relaxed any new form among the lowest two that another learned potential found from those forms and 32 or more distortions. For the passivated defect that search had two rounds, whose starts and forms are counted together, repeats included. The second had more and other distortions, and handed up to twice as many forms to r²SCAN. HSE06 relaxed the lowest of them, and further starts. Each charge's lowest state was then solved again with a free spin and a search for lower electronic states. A charge counts only if it stays at the defect, and its periodic images are removed by this study's own solution of Komsa and Pasquarello's model for layered dielectrics. The single points are only of the charges that HSE06 holds. So small a cell can't show a shallow level. A layer's band edges are calculated apart, in the same functional on a k-mesh, and lined up by the potential at its inner atoms. They are the bulk material's, and lack a thin layer's confinement, though a monolayer's are those of the lone sheet. A crystal's have r²SCAN's shift from spin–orbit coupling, which nothing else has, and a glass's lie in the tails of its bands. No energy has vibrations or temperature.", "known_errors": "Against 10 measured activation energies of H₂'s reaction with dangling bonds and of the H's loss, with zero-point terms, HSE06 was 0.35 eV off on average (16% of their size). That missed our marks, but beat predicting no change between like cases. The others' mean misses were: HISS 0.36 eV (17%), r²SCAN 0.39 eV (18%). At the Si and Ge of a channel, its barriers counted from H₂ in the gas were on average 0.33 eV too low (21%), and its energies to free an H atom 0.48 eV too high (18%). Some of the measured barriers count from H₂ dissolved in the oxide, which could move that first error by 0.1 eV (6%) either way. Those are all in Si, SiGe, SiC or SiO₂, and no other material's, passivant's or step's energy was checked. r²SCAN's anharmonic X–H stretches were on average 2.6% from 12 measured ones, some of them on free surfaces. That failed our check, as it did no better between like cases than predicting no change. Against 10 measured levels of dangling bonds at Si and SiC under SiO₂, HSE06 was 0.58 eV off on average (28% of the gap). That failed our check, as it did no better between like cases than predicting no change. On Si its +1/0 levels were on average 0.31 eV too low (28%), and its 0/−1 levels 0.13 eV too high (12%). On SiC those of a C adatom over a second-layer C, which may not be the measured centre, were 2.01 eV too high (62%). Against 46 measured levels of main-group defects in bulk crystals, placed in the middle of such stacks' channels, HSE06 gave a value for 43, and was 0.13 eV off on average (7% of the gap). That missed our marks, but beat predicting no change between like cases. Against 24 measured levels of transition metals placed likewise, HSE06 was 0.18 eV off on average (13% of the gap). That passed our check. Against 9 measured levels in insulators, which are less surely assigned, HSE06 gave a value for 7, and was 0.54 eV off on average (8% of the insulator's calculated gap), mostly too low. That missed our marks, but beat predicting no change between like cases. Against 36 measured valence offsets at insulators, HSE06 was 0.73 eV off on average (36% of their size), mostly too low. That missed our marks, but beat predicting no change between like cases. HSE06's isotropic hyperfine couplings were a median of 22% from 9 measured ones. That missed our marks, but beat predicting no change between like cases. A 4×4 k-mesh moved r²SCAN's formation energies of seven defects by up to 0.03 eV (about 1%) in a stack on Si that is 12 Å wide, and a Si vacancy's by 0.18 eV (about 5%) in one of 11 Å. The search for forms had one round unless the method says two, and it can miss a lower one, above all in a glass. After one round, a harder search put some charge over 0.1 eV lower in r²SCAN in 18 of 70 random defects, by 0.55 eV on average (19% of those formation energies) and up to 1.3. After two, a third round did so in 8 of 50 others, by 0.47 eV on average (23% of those formation energies) and up to 1.0. A state with fewer than two unpaired electrons had our DFT code's light search for lower electronic states, and its standard one lowered none of 180 such states. In 139 defects, VASP's r²SCAN levels on the same structures differed by 0.02 eV on average (0.8% of the first layer's HSE06 gap). In 73 cases drawn at random, a wider search from another seed found a passivated form over 0.1 eV lower in r²SCAN for 21, by up to 3.44 eV (74% of its binding energy). In 69 cases, VASP's r²SCAN binding energy on the same structures differed by 0.03 eV on average (0.5%).", "notes": ["The stack was built round an H atom at this site, so a larger passivant may have less room than one that was there as the insulator grew.", "In each charge the search preferred forms in which the passivant stays as a cap on that atom. One with other bonds can be lower.", "The lone interstitial: In HSE06's charge +1 it brings the new bonds Si54–F288 and Si57–F288. In HSE06's charge −1 it brings the new bond Si57–F288.", "With the passivant: No other charge was run, as no form had an orbital at the defect that could take one in that range. This cell can't show a shallow level.", "With the passivant: The defect may have further levels in its own layer's wider gap, since a charge whose orbital lies in the bands of Si can't be kept on it here."], "conventions": "Edges, levels and orbitals count from each functional's own valence edge of Si, where that layer comes nearest to the bare defect, though a lone interstitial inside that layer counts from the edge at its own place. A built-in field makes that edge vary with depth, which moves any energy that changes the charge. A binding energy is what it takes to remove the passivant, and a reaction energy is negative where passivation gives energy off. An energy at an edge or at mid-gap has the Fermi level there in Si, and each defect in its lowest held charge. Atoms keep their numbers in the clean stack, added ones follow those, and z runs across the layers. Each near atom is at its periodic image nearest the defect, so a bond may cross the cell's edge. An IAO charge is an atom's charge in our DFT code's intrinsic atomic orbitals.", "band_edges_eV": {"HSE06": {"Si": {"valence": 0.0, "conduction": 1.13}, "amorphous SiO₂": {"valence": -3.92, "conduction": 3.55}, "amorphous HfO₂": {"valence": -2.34, "conduction": 3.21}}, "HISS": {"Si": {"valence": 0.0, "conduction": 1.41}, "amorphous SiO₂": {"valence": -4.43, "conduction": 4.11}, "amorphous HfO₂": {"valence": -2.71, "conduction": 3.65}}, "TASK": {"Si": {"valence": 0.0, "conduction": 1.0}, "amorphous SiO₂": {"valence": -3.71, "conduction": 4.79}, "amorphous HfO₂": {"valence": -2.09, "conduction": 3.23}}, "r²SCAN": {"Si": {"valence": 0.0, "conduction": 0.76}, "amorphous SiO₂": {"valence": -3.33, "conduction": 3.03}, "amorphous HfO₂": {"valence": -1.84, "conduction": 2.6}}, "G₀W₀ from HSE06, in the bulk crystal, on HSE06's scale, with no like correction to the defect's levels": {"known_error": "G₀W₀'s edges aren't shown to be better than the hybrids'. It has no vertex terms or vibrations, its gap of Si is 1.41 eV, or 26% over the 1.12 measured at room temperature, and a start from r²SCAN made seven crystals' gaps 6 to 15% narrower.", "Si": {"valence": -0.55, "conduction": 0.86}}}, "binding_energy_eV": {"against a free F atom": {"with both in charge 0": {"HSE06": 6.17, "HISS": 6.29, "r²SCAN": 6.3}, "at the valence edge": {"HSE06": 5.95, "HISS": 5.96, "r²SCAN": 6.3}, "at mid-gap": {"HSE06": 6.17, "HISS": 6.29, "r²SCAN": 6.3}, "at the conduction edge": {"HSE06": 6.16, "HISS": 6.29, "r²SCAN": 6.3}}, "against interstitial F, as found at one place 6.6 Å into the Si": {"at the valence edge, where HSE06 gives that the charge +1": {"HSE06": 2.73, "r²SCAN": 3.09}, "at mid-gap, where HSE06 gives that the charge +1": {"HSE06": 3.51, "r²SCAN": 3.47}, "at the conduction edge, where HSE06 gives that the charge −1": {"HSE06": 3.5, "r²SCAN": 3.54}}}, "reaction_energy_at_mid-gap_eV": {"exchanging atoms with F₂ molecules": {"HSE06": -5.39, "HISS": -5.64, "r²SCAN": -5.45}, "from HF, giving off 1/2 H₂": {"HSE06": -2.49, "HISS": -2.6, "r²SCAN": -2.63}}, "effect on the gap of Si": {"bare, it has a deep level in the gap; with the passivant, it is neutral across the gap": ["HSE06", "HISS"], "bare, it is neutral across the gap; with the passivant, it is neutral across the gap": ["r²SCAN"]}, "lowest_held_charges_as_the_Fermi_level_rises_through_that_gap": {"bare": {"HSE06": ["+1", "0", "−1"], "HISS": ["+1", "0"], "TASK": ["0", "−1"], "r²SCAN": ["0"]}, "passivated": {"HSE06": ["0"], "HISS": ["0"], "r²SCAN": ["0"]}}, "charge_transition_levels_eV": {"bare": {"+1/0": {"HSE06": 0.22, "HISS": 0.33, "TASK": -0.17, "r²SCAN": -0.06}, "0/−1": {"HSE06": 1.12, "HISS": 1.46, "TASK": 0.93, "r²SCAN": 0.86}}, "passivated": "No deep level was found."}, "agreement_of_the_functionals": {"spread_of_the_binding_energy_at_mid-gap": "0.13 eV, or 2% of HSE06's binding energy", "all_give_the_reaction_with_the_elements_one_sign": true, "all_give_one_effect_on_the_gap": false}, "bare_at_mid-gap_in_HSE06": [{"charge": "0", "net_spin_moment_mu_B": 1, "atoms": [{"atom": "Si95", "bonds_angstrom": {"O98": 1.656, "Si84": 2.337, "Si85": 2.339}, "bond_angles_degrees": [106.9, 108.6, 109.6], "iao_charge": 0.53, "iao_charge_in_the_clean_stack": 0.68}], "largest_move_of_a_host_atom_angstrom": {"within 5 Å": 0.02, "beyond": 0.01}, "hirshfeld_spins": {"Si95": 0.59}, "hyperfine_couplings_MHz": [{"atom": "Si95", "isotope": "Si-29", "isotropic": -461.4, "principal_values": [-593.3, -397.2, -393.6]}, {"atom": "O98", "isotope": "O-17", "isotropic": -32.5, "principal_values": [-47.5, -25.5, -24.6]}, {"atom": "Si85", "isotope": "Si-29", "isotropic": -31.5, "principal_values": [-44.6, -25.7, -24.1]}, {"atom": "Si84", "isotope": "Si-29", "isotropic": -30.3, "principal_values": [-44.5, -23.9, -22.5]}], "localised_orbitals": [{"eV": -0.19, "spin": "up", "filling": 1.0, "share_on_the_near_atoms": 0.75, "largest_shares": {"Si95": 0.4, "Si84": 0.08, "Si85": 0.07}}], "included_correction_for_periodic_images_eV": 0.0}], "passivated_in_HSE06": [{"charge": "0", "net_spin_moment_mu_B": 0, "atoms": [{"atom": "F288", "bonds_angstrom": {"Si95": 1.596}, "iao_charge": -0.54}, {"atom": "Si95", "bonds_angstrom": {"F288": 1.596, "O98": 1.64, "Si84": 2.331, "Si85": 2.334}, "bond_angles_degrees": [107.6, 107.8, 109.3, 110.2, 110.5, 111.3], "iao_charge": 1.14, "iao_charge_in_the_clean_stack": 0.68}], "new_bonds_angstrom": {"Si95–F288": 1.6}, "largest_move_of_a_host_atom_angstrom": {"within 5 Å": 0.07, "beyond": 0.02}, "included_correction_for_periodic_images_eV": 0.0, "near_atoms_angstrom": {"Si95": [0.34, 0.32, -0.65], "F288": [-0.34, -0.32, 0.65], "O98": [1.47, 1.39, -0.15], "Si85": [1.42, -1.34, -1.89], "Si84": [-1.26, 1.43, -1.93], "O201": [1.97, -0.15, 2.61], "O260": [-0.09, 1.23, 3.35], "Si96": [2.63, 2.43, -0.68], "O105": [2.91, -2.04, 0.91], "Si94": [2.47, -2.85, -0.44], "O103": [-2.12, 3.13, 0.71], "Si92": [-2.82, 2.59, -0.66], "Si215": [1.53, 1.16, 3.45], "Si138": [2.84, -1.5, 2.43], "Si76": [-2.63, -0.05, -3.16], "Si77": [-0.04, -2.69, -3.14], "Si79": [0.1, 2.82, -3.24], "Si80": [2.81, -0.04, -3.29], "O101": [-3.27, -3.12, 1.31]}}], "run_times": ["r²SCAN relaxation in our DFT code, 32 runs (286 to 288 atoms): 168 to 1,880 s each on 16 vCPUs (AMD EPYC, AMD EPYC 9755, AMD EPYC 9R45, Intel Xeon, Intel Xeon 6975P-C).", "search of the defect's forms with the learned potential PET-MAD, 5 runs (286 to 288 atoms): 193 to 544 s each on 16 vCPUs (AMD EPYC).", "r²SCAN single point with a search for lower states in our DFT code, 7 runs (286 to 288 atoms): 179 to 746 s each on 32 vCPUs (AMD EPYC, Intel Xeon).", "r²SCAN rough single points on the proposed forms in our DFT code, 10 runs (286 to 288 atoms): 68 to 358 s each on 16 vCPUs (AMD EPYC, Intel Xeon, Intel Xeon 6975P-C).", "HSE06 relaxation in our DFT code, 7 runs (287 to 288 atoms): 424 to 4,998 s each on 32 vCPUs (AMD EPYC, AMD EPYC 9755, Intel Xeon).", "HSE06 single point with a search for lower states in our DFT code, 4 runs (286 to 287 atoms): 67 to 79 s each on one H200.", "HSE06 relaxation in our DFT code, 3 runs (286 atoms): 24 to 49 s each on one H200.", "HISS single point with a search for lower states in our DFT code, 4 runs (286 to 287 atoms): 94 to 117 s each on one H200.", "TASK single point with a search for lower states in our DFT code, 4 runs (286 to 287 atoms): 197 to 895 s each on 32 vCPUs (AMD EPYC, Intel Xeon).", "relaxations with a learned potential, and not DFT, 6 runs (287 to 288 atoms): 6 to 13 s each on one shared H100.", "HSE06 single point with a search for lower states in our DFT code, 4 runs (287 to 288 atoms): 71 to 74 s each on one H100.", "HISS single point with a search for lower states in our DFT code (287 atoms): 97 s on one H100."]}